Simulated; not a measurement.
{"formula": "Mg7(PO4)2(OH)8", "space_group": "P2_1/c", "property": "orbital make-up of the electronic states", "method": {"name": "r²SCAN, with Löwdin's projections of the states", "program": "our DFT code", "known_error": "In our tests on 61 crystals, our DFT code and VASP agreed within 0.05 eV on a centre and 1 point on a share nine times in ten, but another choice of orbitals often changes a share by 10 to 60% of itself, and typically moves a centre by 0.1 eV, or by 0.3 for an early metal's d and 0.7 for a metal's p."}, "notes": ["Our DFT code projects the states on free atoms' orbitals, made orthogonal by Löwdin's method, and our own script averages over energy, so counts and shares are approximate.", "A shell's centre is the mean energy of the middle 80% of its filled states, over all its element's atoms, and its marks are the means around their 10% and 90% points. Its count includes its share of the bonds, so a formally empty shell has one too.", "What a shell has below the lowest energy that is counted, as in the 2s bands of N, O and F, is left out, so its count can be short.", "Energies are from the valence-band top, and states are counted down to −12 eV. A shell may have gaps between its marks, so its centre is a mean and needn't be a level. Weight in a distant band can pull a mark far out, and the centre too.", "The shares of the highest filled and the lowest empty state are means over any states that are degenerate with them. Those within 0.3 eV can differ, since a flatter band nearby can outweigh that state.", "The remaining notes are on the crystal's structure and ground state.", "The gap in r²SCAN is typically 20 to 30% too narrow, by our tests."], "caution": "Some of these results are doubtful; see the notes after them.", "structure": {"cell": {"a": 5.236, "b": 11.626, "c": 10.474, "beta": 113.9}, "sites": [["Mg", "2a", 0, 0, 0], ["Mg", "4e", 0.0494, 0.1767, 0.7888], ["Mg", "4e", 0.2514, 0.7091, 0.9957], ["Mg", "4e", 0.2547, 0.0695, 0.505], ["H", "4e", 0.2639, 0.2522, 0.6274], ["H", "4e", 0.2944, 0.5246, 0.8019], ["H", "4e", 0.3199, 0.1581, 0.3062], ["H", "4e", 0.3508, 0.6323, 0.6538], ["P", "4e", 0.3202, 0.5801, 0.2896], ["O", "4e", 0.1654, 0.6545, 0.5896], ["O", "4e", 0.1648, 0.1817, 0.6255], ["O", "4e", 0.1862, 0.5699, 0.1251], ["O", "4e", 0.2046, 0.0145, 0.8545], ["O", "4e", 0.2463, 0.6989, 0.3277], ["O", "4e", 0.3133, 0.5635, 0.8872], ["O", "4e", 0.3322, 0.1991, 0.3897], ["O", "4e", 0.3609, 0.0701, 0.1629]], "relaxed_in": "r²SCAN", "starting_structure": "a measured one from the Crystallography Open Database"}, "values": {"filled_shells": {"H 1s": {"electrons_per_atom": 0.3, "centre_eV": -5.15, "lower_mark_eV": -6.0, "upper_mark_eV": -3.9}, "P 3p": {"electrons_per_atom": 1.0, "centre_eV": -4.77, "lower_mark_eV": -5.8, "upper_mark_eV": -2.4}, "O 2p": {"electrons_per_atom": 5.2, "centre_eV": -2.44, "lower_mark_eV": -5.5, "upper_mark_eV": -0.5}}, "shares_within_0.3_eV_of_the_valence_band_top_percent": {"O 2p": 99, "the rest": 1}, "shares_within_0.3_eV_of_the_conduction_band_bottom_percent": {"H 1s": 18, "O 2p": 4, "the rest": 78}, "shares_of_the_highest_filled_state_percent": {"O 2p": 99, "the rest": 1}, "shares_of_the_lowest_empty_state_percent": {"H 1s": 17, "O 2p": 2, "the rest": 81}}, "ground_state": {"method": "r²SCAN", "program": "our DFT code", "energy_above_hull_meV_per_atom": 0, "magnetic_order": "none"}, "notes_on_the_results": {"notes": ["The rest of the states lies in shells that aren't named, such as most elements' outer s, or in no orbital, as between the atoms. At the conduction-band bottom it is so large that the named shells are a poor description. Most metals' empty p shells aren't projected on, so their neighbours' counts and shares take in part of that weight."]}, "run_times": {"this_property": ["Our DFT code, r²SCAN single point with density of states (66 atoms, 45 k-points, 330-point k-mesh for the density of states): 1.9 min on 16 vCPUs (AMD EPYC)."]}}